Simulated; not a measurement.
{"film": "amorphous In–Ga–Zn oxide (In:Ga:Zn = 1:3:2)", "defect": "none", "method": "Plane-wave PAW DFT in VASP 6.6.1, with the potentials In_d, Ga_d_GW, Zn, O and H, at 450 eV, in a periodic amorphous cell of about 72 metal atoms, made self-consistent at the one k-point (¼, ¼, ¼). Each run begins with a rough one in PBEsol, which in a charged cell gives a BRMIX warning, as it starts from neutral atoms. Every run is a single point at a structure that r²SCAN relaxed in our DFT code, in a cell that a learned potential had quenched. r²SCAN and LAK are meta-GGAs, and HSE06 is a screened hybrid. A quadrupole coupling, as NMR sees it, is C_Q = eQV_zz/h, where V_zz is the largest principal value in size of the electric field gradient at the nucleus, with the atoms at rest and no spin. η is that tensor's asymmetry, from 0 to 1, and near 1 the sign of C_Q means little. Q is 2.85783 for ²H, −25.58 for ¹⁷O, 772 for ¹¹⁵In, 107 for ⁷¹Ga and 122 for ⁶⁷Zn, in mb (Pyykkö, Mol. Phys. 116, 1328, 2018), the last good to 8%. The cores are frozen, so their polarisation is left out. Semicore r²SCAN frees the s and p shells under the metals' d shells, with their _sv_GW potentials at 520 eV. In, Ga and Zn count as bonded to O within 2.65, 2.35 and 2.5 Å, and to H within 2.45, 2.2 and 2.25, and H to O within 1.3.", "film's_making": "The film is modelled by 8 cubic, periodic and stoichiometric cells of 168 atoms, with no surface and no hydrogen of their own. A learned potential cooled each from a melt, at 10 K/ps from 1,900 to 700 K, at no pressure. r²SCAN relaxed the cells to zero pressure, though a cube keeps a shear stress of about 1 GPa, and aged them: it put a vacancy (neutral, and +2) or a proton at each O, or a hydride beside each metal atom, relaxed, undid that and relaxed again, and kept any form that was over 0.04 eV lower with no O–O or metal–metal bond. A wider search can still find lower ones. A sputtered or ALD film isn't made so, and its structure may differ.", "known_errors": "Against PySCF's r²SCAN with all electrons in 11 small molecules, the gradients at In, Ga and Zn were on average 10 to 12% too small with the usual potentials, and 2 to 4% with semicore ones, which free the next s and p shells. With either they were about 4% too small at O, and 3% too large at H. In four cells of amorphous InGaZnO₄, semicore potentials raised In's by 10%, Ga's by 9% and Zn's by 4%. No value here is corrected for that. In five defects' cells with the usual potentials, a cutoff of 600 eV or four k-points moved an element's in r²SCAN by under 1% on average. No larger cell was tried, and no second code has repeated a film.", "lab_check": "Against seven measured couplings of Zn, Ga and O in crystalline oxides and hydroxides, r²SCAN's median miss was 20%, which misses our bar of 15%, LAK's 20% and HSE06's 18%. r²SCAN's were 20 to 26% too small at three Ga, 43% at the one Zn, and up to 17% too large at three O. With semicore potentials, which we tried afterwards, its median miss was 18%. We found none at In or H, or in a film.", "series": "Quadrupole couplings: perfect cells of amorphous In–Ga–Zn oxide (In:Ga:Zn = 1:3:2)", "cell": {"name": "cell 2", "atoms": "In12 Ga36 Zn24 O96", "side_Å": 12.81, "film's_density_g/cm³": 5.48}, "¹¹⁵In": {"columns": "the atom (and its neighbours), its shortest and longest bonds in Å, C_Q in MHz in r²SCAN, LAK, HSE06 and semicore r²SCAN, and η in r²SCAN", "rows": ["0 (5 O) 2.00 2.24 -257 -255 -276 -270 0.15", "1 (6 O) 2.14 2.26 117 116 123 137 0.22", "2 (6 O) 2.07 2.41 -238 -236 -250 -254 0.67", "3 (5 O) 2.09 2.19 -94 -93 -98 -109 0.94", "4 (5 O) 2.08 2.24 331 328 346 370 0.45", "5 (5 O) 2.05 2.18 181 178 190 201 0.48", "6 (6 O) 2.12 2.36 164 164 171 170 0.52", "7 (6 O) 2.09 2.43 -191 -190 -204 -212 0.31", "8 (5 O) 2.04 2.20 -226 -224 -239 -257 0.62", "9 (6 O) 2.10 2.26 -156 -155 -164 -172 0.45", "10 (6 O) 2.05 2.39 -300 -299 -315 -315 0.86", "11 (5 O) 2.09 2.23 239 237 252 274 0.29"], "mean_size_of_C_Q_MHz": {"all": {"r²SCAN": 208, "LAK": 206, "HSE06": 219, "semicore r²SCAN": 228}, "the 6 with 5 O": {"r²SCAN": 221, "LAK": 219, "HSE06": 234, "semicore r²SCAN": 247}, "the 6 with 6 O": {"r²SCAN": 194, "LAK": 193, "HSE06": 205, "semicore r²SCAN": 210}}}, "⁷¹Ga": {"columns": "the atom (and its neighbours), its shortest and longest bonds in Å, C_Q in MHz in r²SCAN, LAK, HSE06 and semicore r²SCAN, and η in r²SCAN", "rows": ["12 (4 O) 1.79 1.87 15.2 15.4 15.8 16.5 0.31", "13 (4 O) 1.83 1.84 12.6 12.6 12.9 13.8 0.64", "14 (4 O) 1.82 1.92 -10.5 -10.6 -10.9 -11.3 0.62", "15 (5 O) 1.86 2.05 26.8 27.0 27.6 29.2 0.50", "16 (4 O) 1.83 1.91 -14.8 -14.8 -15.5 -15.9 0.58", "17 (4 O) 1.81 1.87 14.3 14.3 14.9 15.6 0.23", "18 (4 O) 1.80 1.92 -19.6 -19.7 -20.7 -21.1 0.56", "19 (4 O) 1.81 1.90 -10.9 -11.0 -11.5 -12.0 0.82", "20 (4 O) 1.82 1.85 -12.2 -12.2 -12.8 -13.1 0.36", "21 (4 O) 1.83 1.89 15.5 15.7 16.2 16.7 0.88", "22 (4 O) 1.83 1.86 19.5 19.6 20.3 21.2 0.19", "23 (5 O) 1.87 2.22 38.8 39.1 40.2 42.2 0.30", "24 (4 O) 1.83 1.86 -6.7 -6.6 -6.9 -7.1 0.25", "25 (4 O) 1.87 1.96 -16.2 -16.5 -16.7 -17.3 0.93", "26 (4 O) 1.81 1.93 19.0 19.1 19.6 20.8 0.76", "27 (5 O) 1.85 2.24 -16.6 -16.6 -17.1 -18.1 0.78", "28 (4 O) 1.85 2.00 23.2 23.4 23.9 25.3 0.75", "29 (4 O) 1.82 1.87 -6.7 -6.7 -6.9 -7.4 0.85", "30 (4 O) 1.79 1.93 -22.2 -22.2 -23.2 -24.0 0.69", "31 (4 O) 1.86 1.90 -16.9 -17.0 -17.6 -19.0 0.67", "32 (4 O) 1.82 1.86 -13.3 -13.3 -13.9 -14.1 0.43", "33 (4 O) 1.81 1.90 -7.8 -7.7 -8.0 -8.5 0.87", "34 (4 O) 1.78 1.94 -23.5 -23.5 -24.7 -25.7 0.72", "35 (4 O) 1.80 1.86 -13.9 -13.9 -14.4 -14.8 0.58", "36 (4 O) 1.80 1.93 27.3 27.3 28.3 30.0 0.62", "37 (5 O) 1.84 2.11 17.6 18.1 18.5 -19.0 0.96", "38 (4 O) 1.83 1.93 17.2 17.2 17.9 18.7 0.34", "39 (4 O) 1.80 1.85 -13.2 -13.3 -13.9 -14.0 0.80", "40 (4 O) 1.84 1.93 15.8 15.9 16.4 17.5 0.85", "41 (4 O) 1.84 1.86 13.6 13.4 14.0 14.7 0.43", "42 (4 O) 1.82 1.86 13.2 13.2 13.9 14.6 0.95", "43 (5 O) 1.86 2.07 11.5 11.4 12.0 12.1 0.14", "44 (4 O) 1.82 1.89 12.4 12.4 12.8 13.4 0.22", "45 (4 O) 1.83 1.88 -13.0 -13.1 -13.8 -14.7 0.72", "46 (4 O) 1.79 1.89 -17.0 -17.0 -17.7 -18.9 0.57", "47 (4 O) 1.82 1.89 9.8 9.7 10.2 10.6 0.91"], "mean_size_of_C_Q_MHz": {"all": {"r²SCAN": 16.1, "LAK": 16.1, "HSE06": 16.7, "semicore r²SCAN": 17.5}, "the 31 with 4 O": {"r²SCAN": 15.1, "LAK": 15.1, "HSE06": 15.7, "semicore r²SCAN": 16.4}, "the 5 with 5 O": {"r²SCAN": 22.3, "LAK": 22.4, "HSE06": 23.1, "semicore r²SCAN": 24.1}}}, "⁶⁷Zn": {"columns": "the atom (and its neighbours), its shortest and longest bonds in Å, C_Q in MHz in r²SCAN, LAK, HSE06 and semicore r²SCAN, and η in r²SCAN", "rows": ["48 (4 O) 1.88 2.09 23.7 24.0 24.2 24.2 0.93", "49 (5 O) 1.93 2.16 8.7 8.7 9.1 8.9 0.49", "50 (4 O) 1.90 2.07 -21.8 -22.0 -22.6 -22.7 0.20", "51 (4 O) 1.92 2.03 24.4 24.8 24.7 24.6 0.21", "52 (4 O) 1.94 2.04 15.7 16.2 16.1 16.0 0.33", "53 (4 O) 1.96 2.02 13.1 13.4 13.5 13.3 0.76", "54 (4 O) 1.94 2.17 32.3 33.0 32.8 33.1 0.33", "55 (4 O) 1.92 2.08 23.1 23.6 23.5 23.6 0.14", "56 (5 O) 1.95 2.21 -29.6 -30.1 -30.7 -30.7 0.79", "57 (4 O) 1.94 2.11 21.8 22.3 21.9 24.0 0.08", "58 (6 O) 2.02 2.33 11.1 11.4 11.2 11.5 0.42", "59 (4 O) 1.93 2.05 -20.3 -20.4 -21.1 -20.8 0.69", "60 (5 O) 1.88 2.29 -26.2 -26.6 -27.3 -26.4 0.86", "61 (4 O) 1.89 2.06 -19.7 -19.9 -20.6 -20.5 0.15", "62 (4 O) 1.95 1.99 10.1 10.2 -10.6 11.4 1.00", "63 (4 O) 1.93 2.05 25.4 26.0 25.9 25.8 0.67", "64 (4 O) 1.89 2.07 21.8 22.1 22.5 21.5 0.64", "65 (4 O) 1.88 2.27 49.6 50.6 49.8 52.0 0.38", "66 (4 O) 1.95 2.07 17.0 17.3 17.2 17.8 0.36", "67 (4 O) 1.89 2.08 15.8 16.0 16.2 16.4 0.83", "68 (4 O) 1.88 2.06 -27.8 -28.0 -29.0 -27.8 0.43", "69 (5 O) 1.94 2.41 26.6 27.2 27.0 26.9 0.44", "70 (4 O) 1.98 2.12 -20.3 -20.8 -21.0 -21.7 0.31", "71 (4 O) 1.92 2.11 27.5 27.9 28.2 29.1 0.77"], "mean_size_of_C_Q_MHz": {"all": {"r²SCAN": 22.2, "LAK": 22.6, "HSE06": 22.8, "semicore r²SCAN": 22.9}, "the 19 with 4 O": {"r²SCAN": 22.7, "LAK": 23.1, "HSE06": 23.2, "semicore r²SCAN": 23.5}, "the 4 with 5 O": {"r²SCAN": 22.8, "LAK": 23.2, "HSE06": 23.5, "semicore r²SCAN": 23.2}}}, "¹⁷O": {"columns": "the atom (and its neighbours), its shortest and longest bonds in Å, C_Q in MHz in r²SCAN, LAK, HSE06 and semicore r²SCAN, and η in r²SCAN", "rows": ["72 (InGaZn) 1.85 2.09 4.43 4.19 4.58 4.43 0.40", "73 (Ga2Zn) 1.82 2.02 4.71 4.39 4.89 4.72 0.57", "74 (InGa2) 1.82 2.09 4.47 4.05 4.75 4.48 0.07", "75 (InGaZn2) 1.85 2.15 1.81 1.70 1.92 1.83 0.32", "76 (Ga2Zn) 1.84 1.97 5.73 5.30 5.95 5.73 0.36", "77 (Ga3) 1.85 2.05 3.70 3.47 3.83 3.71 0.39", "78 (InZn3) 1.94 2.14 -2.63 -2.34 -2.85 -2.63 0.58", "79 (InGa2) 1.82 2.23 6.05 5.62 6.28 6.08 0.27", "80 (InGaZn) 1.78 2.12 4.68 4.26 4.88 4.68 0.87", "81 (Ga2Zn) 1.83 2.21 4.45 4.20 4.60 4.46 0.70", "82 (Ga2Zn) 1.83 1.93 5.12 4.71 5.33 5.13 0.42", "83 (In2Ga2) 1.86 2.19 -0.99 -1.00 -1.00 -1.00 0.71", "84 (Ga2Zn) 1.85 2.01 4.31 4.05 4.46 4.32 0.60", "85 (GaZn3) 1.82 2.02 -2.84 -2.75 -2.96 -2.86 0.30", "86 (Ga2Zn) 1.84 2.01 4.92 4.64 5.08 4.93 0.53", "87 (Ga2Zn2) 1.89 2.19 2.95 2.86 2.98 2.95 0.95", "88 (Ga2Zn) 1.84 1.94 4.51 4.24 4.69 4.52 0.23", "89 (InZn2) 1.88 2.12 6.01 5.74 6.17 6.00 0.45", "90 (Ga3) 1.84 1.91 5.20 4.81 5.44 5.21 0.23", "91 (InGa2) 1.85 2.23 4.84 4.50 5.07 4.85 0.41", "92 (Ga2Zn) 1.83 2.17 4.17 4.03 4.26 4.18 0.87", "93 (Ga2Zn2) 1.87 2.27 3.51 3.38 3.65 3.51 0.92", "94 (Ga2Zn) 1.81 2.05 4.28 4.08 4.40 4.30 0.94", "95 (InGaZn) 1.88 2.10 5.21 4.83 5.42 5.21 0.66", "96 (GaZn2) 1.85 1.93 4.13 3.94 4.23 4.13 0.86", "97 (InGa2Zn) 1.85 2.43 3.10 2.93 3.23 3.11 0.78", "98 (InGa2Zn) 1.86 2.20 -3.23 -3.09 -3.32 -3.25 0.87", "99 (InGa2) 1.80 2.21 5.52 5.14 5.75 5.54 0.46", "100 (InGaZn2) 1.93 2.26 -3.36 -3.24 -3.41 -3.35 0.74", "101 (Ga2Zn) 1.82 2.04 5.96 5.51 6.15 5.97 0.43", "102 (InGa2) 1.85 2.22 4.93 4.66 5.07 4.95 0.74", "103 (Ga2Zn) 1.84 2.01 5.03 4.66 5.21 5.04 0.49", "104 (Ga2Zn) 1.85 1.88 5.27 4.91 5.47 5.29 0.70", "105 (InGaZn) 1.85 2.11 4.90 4.67 5.08 4.90 0.62", "106 (InGaZn2) 1.84 2.14 2.89 2.67 3.07 2.90 0.61", "107 (In2Ga) 1.84 2.15 5.48 5.21 5.66 5.49 0.73", "108 (Ga2Zn) 1.82 2.11 5.93 5.52 6.11 5.94 0.48", "109 (In3Zn) 2.02 2.23 -2.17 -2.01 -2.29 -2.16 0.76", "110 (GaZn2) 1.80 1.97 -4.23 -4.05 -4.36 -4.24 0.91", "111 (Ga2Zn) 1.92 2.00 3.82 3.61 3.93 3.82 0.72", "112 (Ga3) 1.87 1.89 6.07 5.72 6.23 6.09 0.04", "113 (Ga2Zn) 1.87 1.94 5.36 4.94 5.58 5.37 0.56", "114 (Zn4) 1.93 2.05 -1.98 -1.88 -2.08 -1.98 0.43", "115 (InGaZn) 1.80 2.19 5.21 4.77 5.44 5.21 0.63", "116 (Ga3Zn) 1.88 2.22 -2.97 -2.87 -3.06 -2.97 0.46", "117 (In2Ga) 1.81 2.18 3.65 3.44 3.81 3.66 0.61", "118 (Ga2Zn) 1.84 1.96 5.59 5.30 5.72 5.59 0.45", "119 (Ga3) 1.87 2.04 4.52 4.34 4.65 4.53 0.42", "120 (In2Ga) 1.84 2.11 5.26 4.81 5.49 5.26 0.32", "121 (InGaZn) 1.81 2.11 2.84 2.59 3.01 2.86 0.66", "122 (InGaZn) 1.87 2.07 2.80 2.50 3.02 2.82 0.46", "123 (Ga2Zn2) 1.82 2.41 -3.92 -3.75 -4.06 -3.94 0.59", "124 (InGaZn2) 1.84 2.19 -2.80 -2.68 -2.86 -2.81 0.89", "125 (GaZn2) 1.79 1.94 4.44 4.18 4.53 4.44 0.75", "126 (Ga2Zn) 1.83 1.98 3.91 3.60 4.09 3.92 0.16", "127 (InGa2Zn) 1.90 2.24 -2.30 -2.25 -2.32 -2.29 0.91", "128 (In2GaZn) 2.00 2.24 -3.17 -3.04 -3.21 -3.15 0.57", "129 (In2GaZn) 1.86 2.39 -2.48 -2.28 -2.65 -2.47 0.82", "130 (Ga2Zn) 1.86 1.98 5.79 5.44 5.96 5.80 0.85", "131 (InGaZn2) 1.89 2.33 -3.72 -3.61 -3.84 -3.73 0.96", "132 (In2Zn2) 1.98 2.21 2.64 2.52 2.68 2.62 0.84", "133 (In3Zn) 2.03 2.26 -1.94 -1.75 -2.12 -1.93 0.46", "134 (In2Ga) 1.90 2.22 5.15 4.72 5.41 5.16 0.21", "135 (Ga2Zn) 1.80 1.92 5.38 5.04 5.55 5.39 0.48", "136 (InGaZn) 1.82 2.09 5.32 4.94 5.53 5.31 0.10", "137 (Ga2Zn) 1.83 1.95 5.08 4.82 5.21 5.09 0.36", "138 (In2Zn) 1.99 2.09 6.07 5.71 6.27 6.06 0.69", "139 (InGaZn2) 1.94 2.18 -1.38 -1.28 -1.42 -1.38 0.53", "140 (Ga2Zn) 1.88 1.98 4.52 4.30 4.67 4.53 0.31", "141 (Ga2Zn) 1.87 2.04 5.44 5.13 5.61 5.45 0.11", "142 (InGa2) 1.85 2.21 5.37 4.98 5.62 5.38 0.20", "143 (InGaZn2) 1.82 2.17 -3.15 -2.96 -3.30 -3.15 0.35", "144 (InGaZn) 1.86 2.32 -2.56 -2.49 -2.64 -2.56 0.58", "145 (InGa2) 1.85 2.08 4.91 4.49 5.15 4.92 0.37", "146 (InGa2Zn) 1.89 2.36 3.79 3.64 3.89 3.80 0.87", "147 (GaZn2) 1.83 1.96 5.06 4.67 5.23 5.06 0.86", "148 (Ga2Zn) 1.81 2.07 4.64 4.33 4.84 4.65 0.73", "149 (Ga3Zn) 1.93 2.09 1.63 1.64 1.65 1.64 0.90", "150 (Ga2Zn) 1.87 1.96 5.40 5.11 5.54 5.40 0.66", "151 (Ga2Zn2) 1.89 2.16 3.87 3.74 3.98 3.87 0.70", "152 (Ga2Zn) 1.87 2.01 5.60 5.36 5.72 5.61 0.69", "153 (In2Zn2) 1.95 2.14 -2.23 -2.07 -2.35 -2.22 0.72", "154 (InGa2) 1.84 2.12 5.65 5.23 5.88 5.66 0.16", "155 (InGaZn) 1.83 2.16 4.67 4.40 4.83 4.67 0.37", "156 (InGa2) 1.79 2.12 5.04 4.73 5.28 5.06 0.43", "157 (Ga2Zn) 1.83 2.00 5.35 5.00 5.53 5.37 0.42", "158 (InGa2) 1.84 2.24 6.08 5.64 6.34 6.11 0.59", "159 (GaZn2) 1.79 1.94 4.51 4.12 4.73 4.51 0.72", "160 (In2Ga) 1.90 2.14 5.86 5.46 6.10 5.86 0.40", "161 (InGaZn) 1.82 2.17 4.94 4.50 5.19 4.95 0.42", "162 (Ga3) 1.85 1.93 6.19 5.85 6.39 6.21 0.17", "163 (InGa2Zn) 1.84 2.41 4.12 3.80 4.31 4.14 0.53", "164 (In2GaZn) 1.87 2.24 -2.57 -2.46 -2.64 -2.57 0.36", "165 (GaZn2) 1.84 1.94 3.83 3.57 3.99 3.84 0.68", "166 (Ga2Zn) 1.83 1.94 5.03 4.71 5.19 5.04 0.10", "167 (InGaZn) 1.84 2.16 5.28 4.84 5.50 5.29 0.46"], "mean_size_of_C_Q_MHz": {"all": {"r²SCAN": 4.28, "LAK": 4.01, "HSE06": 4.43, "semicore r²SCAN": 4.28}, "the 67 with 3 metals": {"r²SCAN": 4.93, "LAK": 4.61, "HSE06": 5.11, "semicore r²SCAN": 4.94}, "the 29 with 4 metals": {"r²SCAN": 2.76, "LAK": 2.63, "HSE06": 2.87, "semicore r²SCAN": 2.77}}}, "run_times": ["r²SCAN ground state, with core levels and field gradients, in VASP (168 atoms): 660 s on 16 vCPUs (AMD EPYC).", "LAK ground state, with core levels and field gradients, in VASP (168 atoms): 594 s on 16 vCPUs (Intel Xeon).", "HSE06 ground state, with core levels and field gradients, in VASP (168 atoms): 2,508 s on 16 vCPUs (AMD EPYC).", "semicore r²SCAN ground state, with core levels and field gradients, in VASP (168 atoms): 2,258 s on 16 vCPUs (Intel Xeon)."]}